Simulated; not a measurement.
{"formula": "K4(H3PO4)(HSO4)2(SO4)", "space_group": "P1", "property": "effective masses", "method": {"name": "r²SCAN without spin–orbit coupling or phonons, as the bare bands' conductivity masses, averaged over each edge's carriers at 300 K", "program": "The DFT code and BoltzTraP2 26.3.1", "known_error": "We have no test on bands as narrow as its holes', whose masses depend strongly on the functional, and whose real carriers often hop as small polarons, while in our tests the electrons' masses of 12 semiconductors were 8% off HSE06's."}, "notes": ["A carrier's mass is the harmonic mean over directions.", "The distance to the next band is the least at one k-point, among the states within 0.1 eV of the edge.", "A density-of-states mass gives the effective density of states at 300 K, and can lie under the conductivity mass where a band isn't parabolic.", "Values are capped at 50 mₑ. A heavier mass is only rough, and the interpolation's noise can make it far too light.", "Coordinates of k are in the reciprocal axes of the conventional cell.", "The remaining notes are on the crystal's structure and ground state.", "The gap in r²SCAN is typically 20 to 30% too narrow, by our tests."], "values": {"electron_mass_mₑ": 0.56, "electron_masses_by_direction_mₑ": {"at 22° from [01−1]": 0.53, "at 23° from [1−1−1]": 0.56, "at 22° from [101]": 0.58}, "electron_density_of_states_mass_mₑ": 0.55, "effective_density_of_conduction_states_at_300_K_per_cm3": 1e+19, "conduction_bottom_at": "Γ", "distance_to_the_next_conduction_band_eV": 2.19, "hole_mass_mₑ": "over 50", "hole_masses_by_direction_mₑ": {"at 10° from [10−1]": "over 50", "at 5° from [101]": "over 50", "at 10° from the normal to the ac plane": "over 50"}, "hole_density_of_states_mass_mₑ": 35, "effective_density_of_valence_states_at_300_K_per_cm3": 5.2e+21, "valence_top_at": "near k = (−0.17, 0.28, 0.4)", "distance_to_the_next_valence_band_eV": 0.01}, "structure": {"cell": {"a": 7.181, "b": 7.519, "c": 7.595, "alpha": 70.97, "beta": 88.08, "gamma": 86.21}, "sites": [["K", "1a", 0, 0, 0], ["K", "1a", 0.0646, 0.4779, 0.4498], ["K", "1a", 0.3642, 0.5411, 0.8853], ["K", "1a", 0.6977, 0.9163, 0.5622], ["H", "1a", 0.2779, 0.156, 0.2572], ["H", "1a", 0.4003, 0.716, 0.1423], ["H", "1a", 0.5431, 0.2034, 0.7495], ["H", "1a", 0.6539, 0.7961, 0.2648], ["H", "1a", 0.7729, 0.3199, 0.198], ["P", "1a", 0.4907, 0.0093, 0.0323], ["S", "1a", 0.1596, 0.9533, 0.5003], ["S", "1a", 0.5641, 0.4569, 0.4256], ["S", "1a", 0.897, 0.5168, 0.9532], ["O", "1a", 0.0128, 0.587, 0.0682], ["O", "1a", 0.0021, 0.4734, 0.8035], ["O", "1a", 0.0523, -0.0111, 0.6528], ["O", "1a", 0.0474, 0.8799, 0.3847], ["O", "1a", 0.2131, 0.1572, 0.3771], ["O", "1a", 0.3332, 0.8402, 0.5579], ["O", "1a", 0.3659, 0.1635, 0.063], ["O", "1a", 0.376, 0.839, 0.0347], ["O", "1a", 0.422, 0.5221, 0.2771], ["O", "1a", 0.4675, 0.3894, 0.6086], ["O", "1a", 0.594, 0.0786, 0.8397], ["O", "1a", 0.6501, 0.9333, 0.1764], ["O", "1a", 0.6803, 0.6161, 0.4177], ["O", "1a", 0.6872, 0.3016, 0.3997], ["O", "1a", 0.7271, 0.6358, 0.893], ["O", "1a", 0.8342, 0.3157, 0.0782]], "relaxed_in": "r²SCAN", "starting_structure": "a calculated one from the Materials Project"}, "ground_state": {"method": "r²SCAN", "program": "dft", "energy_above_hull_meV_per_atom": 0, "magnetic_order": "none"}, "notes_on_the_results": {"notes": ["Holes, whose edge lies at a point near k = (−0.17, 0.28, 0.4): 190 mₑ at 10° from [10−1], 230 at 5° from [101] and 1300 at 10° from the normal to the ac plane, with a harmonic mean of 290. Their density-of-states mass, with all bands and valleys, is 34.8 mₑ. At the edge's own wavevector, the next band lies 0.03 eV lower. Among the states within 0.1 eV of the edge, that vertical distance falls to about 0.01 eV."]}, "run_times": {"this_property": ["r²SCAN single point with band energies, 5 runs (29 atoms, 24 k-points): from 25 s (bands at 74 k-points) to 76 s (bands at 320 k-points) on 16 vCPUs (Intel Xeon), summing to 4.1 min.", "r²SCAN single point with band energies (29 atoms, 24 k-points, bands at 1 k-point): 34 s on 4 vCPUs (Intel Xeon).", "BoltzTraP2, band interpolation and Boltzmann transport (29 atoms, 8 bands, 437 irreducible k-points): 6 s on 4 vCPUs (Intel Xeon).", "Together these used 68 vCPU-minutes."]}}